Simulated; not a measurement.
{"formula": "ZrSnSi2O7", "space_group": "C2", "property": "piezoelectric response", "method": {"name": "r²SCAN, from the Berry phases and stresses of strained cells, the Born charges and the vibrations at Γ, at 0 K", "program": "dft", "known_error": "In our tests of r²SCAN on three crystals like wurtzite, d₃₃ was 2 to 20% from the measured one, and a soft crystal's coefficients, or those whose electrons' and atoms' parts largely cancel, can be much further off."}, "notes": ["The coefficients are the independent ones of one domain, in Voigt's notation, with x along a and y in the plane of a and b. e is for a held strain, and d for a free crystal. Both change sign in the inverted crystal.", "The values leave out spin–orbit coupling.", "The remaining notes are on the crystal's structure and ground state.", "The gap in r²SCAN is typically 20 to 30% too narrow, by our tests."], "caution": "Some of these results are doubtful; see the notes after them.", "structure": {"cell": {"a": 7.02, "b": 8.729, "c": 4.664, "beta": 100.35}, "sites": [["Zr", "2a", 0, 0, 0], ["Sn", "2a", 0, 0.3923, 0], ["Si", "4c", 0.2116, 0.6828, 0.4285], ["O", "2b", 0, 0.6304, 0.5], ["O", "4c", 0.1375, 0.1949, 0.2633], ["O", "4c", 0.1836, 0.8407, 0.2375], ["O", "4c", 0.2082, 0.0462, 0.7556]], "relaxed_in": "r²SCAN", "starting_structure": "a calculated one from the Open Quantum Materials Database"}, "values": {"largest_longitudinal_e_C_per_m2": 2.9, "largest_longitudinal_d_pC_per_N": null, "largest_shear_d_pC_per_N": null, "size_of_hydrostatic_d_pC_per_N": 1.4, "largest_longitudinal_g_mV_m_per_N": 83.6, "largest_thickness_coupling_k2_percent": null, "largest_shear_thickness_coupling_k2_percent": null, "largest_clamped_film_e31f_C_per_m2": null, "largest_harvesting_figure_GPa": null, "e_C_per_m2": {"e14": -4.09, "e16": 2.45, "e21": -0.09, "e22": -0.29, "e23": -0.17, "e25": -0.33, "e34": 0.12, "e36": -0.27}, "d_pC_per_N": null, "elastic_constants_GPa": {"C11": 280, "C12": 64.0, "C13": 96.0, "C22": 149, "C23": 102, "C33": 197, "C44": 71.4, "C55": 87.2, "C66": 49.3, "C15": -9.2, "C25": 27.6, "C35": 14.6, "C46": 29.9}}, "ground_state": {"method": "r²SCAN", "program": "dft", "energy_above_hull_meV_per_atom": 100, "magnetic_order": "none"}, "notes_on_the_results": {"notes": ["Strain coefficients, for a free crystal, as calculated but too unsure to count: d₁₄ = −105, d₁₆ = 113, d₂₁ = −0.1, d₂₂ = −1.4, d₂₃ = 0.1, d₂₅ = −3.3, d₃₄ = 5.4 and d₃₆ = −8.8 pC/N.", "The longitudinal e is largest in size along (x, y, z) = (−0.70, 0.57, 0.43), at +2.90 C/m². Of that, +0.09 comes from the electrons with the atoms held, and +2.81 from the atoms' shifts, to which the vibration at 38 cm⁻¹ (58% Sn and 31% O, by kinetic energy) gives +2.70.", "The coupling k² of a plate's longitudinal thickness vibration is too unsure to count as a result, since a strain or a vibration is so soft that a small error in its stiffness would change it by more than a quarter. A shear thickness vibration's k² is too unsure to count as a result, since a small error in the forces would change it by more than a quarter.", "A clamped film's transverse coefficient e₃₁,f is too unsure to count as a result, since a small error in the forces would change it by more than a quarter.", "The strain coefficients d are too unsure to count one by one, since together they would change by more than a quarter with C₁₁, C₂₂, … C₆₆ each 1 GPa stiffer and the vibrations stiffer by their likely error. Most of that change comes from the vibrations, the lowest of which is at 38 cm⁻¹. So stiffened, the largest longitudinal d would be 32.6 pC/N and the largest shear coefficient would be 84.3 pC/N. A plate's largest voltage coefficient g is less sensitive, and is 83.6 mV m/N in size, with the field along (x, y, z) = (−0.32, 0.72, 0.61). The hydrostatic coefficient, which is the polarisation that an equal pressure on all sides gives, is less sensitive, and is 1.4 pC/N in size. For a field along the polar axis, in whichever sense gives the larger result, the least of the three principal strain coefficients is −1.7 pC/N.", "Those oversensitive figures came out as follows: the longitudinal k² 9.6%, the shear k² 42.5%, e₃₁,f 6.58 C/m², e₃₁,f²/ε 44.8 GPa, the largest longitudinal d 53.0 pC/N and the largest shear coefficient 137.3 pC/N."]}, "run_times": {"this_property": ["r²SCAN DFPT Γ-point phonons, permittivity and Born charges with their ground state (11 atoms, 75 k-points, further k-points of its own for the field's response): 45 s on 16 vCPUs (Intel Xeon).", "r²SCAN single point with Berry-phase polarisation, 9 runs (11 atoms, 150 k-points): 16 to 26 s each on 4 vCPUs (Intel Xeon), summing to 3.2 min.", "Together these used 25 vCPU-minutes."]}}